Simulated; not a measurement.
{"formula": "MgSnP2", "space_group": "I-42d", "property": "point defect", "of": {"defect": "Mg on Sn's site"}, "method": {"name": "r²SCAN supercell at one k-point, searched from several starting structures in PBEsol, corrected for its size, and set against HSE06's band edges", "program": "VASP 6.6.1, with our DFT code for the band edges and the permittivity, and pydefect 0.10.1 for the correction", "known_error": "This sort of defect wasn't checked systematically, but donors' levels deeper than 0.1 eV were 0.4 eV from measured ones on average, and anion vacancies' 0.6 eV, and localised holes were up to 0.8 eV too deep; formation energies were 0.5 eV off for Schottky and Frenkel pairs, nearly all in halides, and a like calculation of neutral oxygen vacancies was 0.8 eV off."}, "notes": ["Charges from +2 to −2 were calculated, in a supercell of 48 atoms whose images lie 11.0 Å apart. There, at one mean-value k-point, away from Γ, VASP relaxed 16 defect structures with PBEsol, and then, with r²SCAN, the best at each charge that the defect held. A relaxation stops, often at its first step in the second functional, once it is predicted to gain under 4 meV more in the first or 8 meV in the second, and that gain is counted. One that runs out of steps may have up to 50 meV left. The size correction (after Kumagai and Oba) uses a static permittivity of 10.4 to 11.1 by axis.", "Only the nearest neighbours are listed, so longer bonds may be left out.", "The remaining notes are on the crystal's structure and ground state.", "The gap in r²SCAN is typically 20 to 30% too narrow, by our tests."], "caution": "Some of these results are doubtful; see the notes after them.", "structure": {"cell": {"a": 5.901, "c": 11.496}, "sites": [["Mg", "4a", 0, 0, 0], ["Sn", "4b", 0, 0, 0.5], ["P", "8d", 0.2537, 0.25, 0.125]], "relaxed_in": "r²SCAN", "starting_structure": "a calculated one from the Materials Project"}, "values": {"host_band_gap_eV": 2.09, "stable_charges": [0, -1, -2], "further_charges_may_be_stable": true, "transition_levels": [{"charges": "0/-1", "above_valence_band_eV": null, "below_conduction_band_eV": null}, {"charges": "-1/-2", "above_valence_band_eV": 0.73, "below_conduction_band_eV": 1.37}], "formation_energy_with_fermi_level_at_valence_band_top_eV": {"0": null, "-1": 3.04, "-2": 3.76}, "formation_energy_with_fermi_level_in_mid_gap_eV": 1.67, "growth_for_these_energies": {"favours_the_defect": "most", "chemical_potentials_from_elements_at_0_K_eV": {"Mg": -1.25, "Sn": -0.04}, "in_equilibrium_with": ["solid Mg₃P₂ from the Materials Project", "solid MgP₄ from the Materials Project"]}, "opposite_growth": {"chemical_potentials_from_elements_at_0_K_eV": {"Mg": -1.32, "Sn": 0.0}, "in_equilibrium_with": ["elemental Sn", "solid MgP₄ from the Materials Project"], "adds_to_formation_energy_eV": 0.11}, "unpaired_electrons": {"-1": 1, "-2": 0}}, "ground_state": {"method": "r²SCAN", "program": "our DFT code", "energy_above_hull_meV_per_atom": 0, "magnetic_order": "none"}, "notes_on_the_results": {"notes": ["Aligned by the mean electrostatic potential, HSE06's valence-band top lies 0.27 eV below r²SCAN's, and its conduction-band bottom 0.06 eV above r²SCAN's, whose gap is 1.76 eV with the supercell's settings. These values leave out spin–orbit coupling, which hardly changes the ground state's gap. Unless it is said below, a deep level stays put while those edges move, so its depth changes by that edge's shift.", "The level (0/−1) isn't given: a further hole may well be held like the one before it, but this method can't show how deeply. At the level (−1/−2) the hole is localised on a single P (one with 3 Mg and 1 Sn neighbours), though it is at the point of spreading. Its energy is taken from the orbital that it empties, in the distorted cell with that orbital filled, since r²SCAN would spread it out, and moves with the valence-band top from r²SCAN to HSE06. In our tests holes that spread this far over their neighbours came out 0.2 to 0.3 eV too deep in a cell of the usual size. It isn't known whether the defect can turn positive.", "At a charge of −2, it has 4 P at 2.51 Å, where Sn had 4 P at 2.52 Å. At a charge of −1 the defect has the localised hole. 38% of its orbital is on one P, with 23% in all on three more P nearby. The first P's bond to Sn, of 2.46 Å, lengthens by 0.02 Å, and its 3 bonds to Mg, of 2.50 Å, lengthen by between 0.02 and 0.20 Å.", "At a charge of 0 it or the atoms near it can rearrange, but the best such structure that was found misses being stable by 0.12 eV where it comes nearest: it has 4 P at 2.43 to 2.85 Å, where Sn had 4 P at 2.52 Å, and lies 0.6 Å off the site, and one P atom has moved 1.3 Å off its site, and two P have formed a bond of 2.27 Å.", "The following capture's numbers are only for information, and aren't settled, since the carrier is loosely trapped, and in GaN such a one's emission came out 0.8 eV too low. At a charge of −1 the defect can capture an electron from the conduction-band bottom, which frees 1.37 eV. The atoms then move, by 1.8 amu^½ Å in mass-weighted distance, and give 0.22 eV to phonons, so the emission peaks at 1.14 eV. Of that relaxation, 0.05 eV is the correction for the cell's size, mostly for the ions' polarisation beyond it. The motion and its forces are only those within the cell. By the forces that set off that motion, the phonons' mean energy is 32 meV, and so the Huang–Rhys factor is 7.0. That makes the band 0.20 eV wide at half its height in the cold, and 0.27 eV at 300 K. The two states' parabolas cross 1.5 eV up, which is the classical barrier to capture without light. Any error in HSE06's gap passes into these energies.", "These further numbers aren't settled. A state at a charge of +1 isn't counted, since this method can't put a further, loosely held hole on the same footing as the trapped first one. If it is counted, then by r²SCAN's own states, at +2, +1, 0, −1 and −2, without the trapped one, the metastable (0/−1) lies 0.13 eV above the valence-band top, and (+1/−1) lies 0.23 eV above the valence-band top. A carrier in a wide orbital is counted from its band edge there, and moves with it from r²SCAN to HSE06. The energy of so spread a hole depends on the cell. At its one k-point, the perfect crystal's highest filled level lies 0.19 eV below the valence-band top.", "These numbers aren't settled, and are only for information. With the Fermi level at the valence-band top, the formation energy came out at 2.98 eV or less at a charge of 0. A bound isn't a run's energy, but that of the next charge with a weakly bound carrier added.", "With the Fermi level less than 0.21 eV below the conduction-band bottom its energy is below zero, so it would form until it had pushed the Fermi level back."]}, "run_times": {"this_property": ["Our DFT code, r²SCAN single point (8 atoms, 75 k-points): 9 s on 4 vCPUs (Intel Xeon Platinum 8488C).", "Our DFT code, HSE06 single point with band energies (8 atoms, 75 k-points, bands at 3 k-points): 26 s on 16 vCPUs (AMD EPYC).", "Our DFT code, r²SCAN single point with band energies (8 atoms, 5×5×5 k-mesh, bands at 4 k-points): 4 s on 4 vCPUs (AMD EPYC 9R45).", "Our DFT code, r²SCAN DFPT Γ-point phonons, permittivity and Born charges with their ground state (8 atoms, 75 k-points, 7×7×7 k-mesh for the density and further k-points of its own for the field's response): 73 s on 4 vCPUs (Intel Xeon 6975P-C).", "pydefect, finite-size charge corrections, 19 runs: 2 to 4 s each on 4 vCPUs, summing to 40 s.", "Its runs, timed or not, include those on the perfect crystal, and any on an element, but not those behind its hull of competing phases."]}}